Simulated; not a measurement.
{"formula": "TbScS3", "space_group": "Pnma", "property": "band gap", "method": {"name": "HSE06, without phonons or spin–orbit coupling", "program": "our DFT code", "known_error": "In our tests on six semiconductors with 4f electrons in the core, HSE06's gap was narrower than the measured one, mostly an edge of absorption, by 0.35 eV on average and by up to 0.6."}, "notes": ["Real 4f levels can lie within the gap, and absorb light below it.", "Coordinates of k are in the reciprocal axes of the conventional cell.", "The remaining notes are on the crystal's structure and ground state.", "Tb is calculated as trivalent, with its 4f electrons held in the core, so their moment and levels are left out. Its PAW file is pslibrary's, regenerated with an added f projector that was set by agreement with VASP."], "values": {"band_gap_eV": 2.75, "gap_type": "indirect", "valence_top_at": "Γ", "conduction_bottom_at": "zone-boundary point k = (0.5, 0, 0.5)", "least_direct_gap_eV": 2.94, "least_direct_gap_at": "Γ"}, "structure": {"cell": {"a": 7.024, "b": 9.514, "c": 6.389}, "sites": [["Tb", "4c", 0.1002, 0.25, 0.4598], ["Sc", "4a", 0, 0, 0], ["S", "4c", 0.4533, 0.25, 0.6427], ["S", "8d", 0.1849, 0.5697, 0.6764]], "relaxed_in": "r²SCAN", "starting_structure": "a calculated one from the Materials Project"}, "ground_state": {"method": "r²SCAN", "program": "our DFT code", "energy_above_hull_meV_per_atom": 0, "band_gap_eV": 2.13, "magnetic_order_without_4f_moments": "none"}, "run_times": {"this_property": ["Our DFT code, HSE06 single point with band energies (20 atoms, 24 k-points, bands at 4 k-points): 3.2 min on 16 vCPUs (AMD EPYC)."]}}